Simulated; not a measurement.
{"formula": "CrRh2Pt", "space_group": "I-4m2", "property": "relaxed structure and formation energy", "method": {"name": "r²SCAN", "program": "dft", "known_error": "On magnetic metals in our tests, it missed measured formation enthalpies by 0.08 eV per atom and volumes by 2% on average. Its competing phases and elements may have used any of our builds. Put on one zero, their energies agreed within 0.13 meV per atom in nine of ten, but about one magnetic run in fifty ended in another state."}, "notes": ["A learned potential took the relaxation's first steps, and DFT finished it. No distortion of lower symmetry was looked for, except any that an order of spins or orbitals brings, so the crystal may be unstable against one.", "The values with spin–orbit coupling rest on a further run, with no atom moved and the spins started along c. All the others leave it out.", "The hull is built from a list of measured and predicted phases of these elements, in the same method. Most of those were relaxed by a learned potential and then loosely by DFT, which in a few left the potential's cell as it was.", "In our tests the cohesive energies of 22 transition metals missed by 0.4 eV per atom on average, and a compound carries its elements' errors in proportion.", "The states at the Fermi level are averaged over about 0.1 eV.", "A label such as Rh1 counts that element's sites, in the structure's order.", "The formation energy is relative to antiferromagnetic bcc Cr, fcc Rh and fcc Pt.", "r²SCAN puts the magnetic metals Cr, Fe and Co too low in energy beside many of their compounds, so one that has been made can seem unstable, most of all where that element is among its competing phases. In our tests, the formation energies of CoSb, Co₂P, Zr₂Co, HfCo₂, FeGe, FeSi and Cr₃Si lay about 0.1 to 0.2 eV per atom above measured ones, but those of Pt's alloys with Cr or Fe (CrPt₃, FePt, FePt₃ and Fe₃Pt) lay about as far below.", "r²SCAN can give a metal moments that are too large, or that the real one lacks, and can choose the wrong order."], "values": {"formation_energy_eV_per_atom": -0.195, "energy_above_hull_meV_per_atom": 44, "cohesive_energy_eV_per_atom": 5.21, "band_gap_eV": 0.0, "states_at_fermi_level_per_eV_per_atom": 1.25, "unenhanced_sommerfeld_coefficient_mJ_per_K2_per_mol_of_atoms": 2.94, "density_g_per_cm3": 13.43, "volume_Å3_per_atom": 14.0, "magnetic_order": "antiferromagnetic", "kind_of_order_is_decided_in_this_method": true, "net_moment_μB_per_formula_unit": 0.0, "formation_energy_with_spin_orbit_eV_per_atom": -0.196, "band_gap_with_spin_orbit_eV": 0.0, "states_at_fermi_level_with_spin_orbit_per_eV_per_atom": 1.24, "dimensions_of_bonding": 3, "is_polar": false, "nearest_neighbours_Å": {"Cr–Rh": 2.7, "Rh–Pt": 2.7}, "neighbours": {"Cr": "8 Rh (4 at 2.70 and 4 at 2.71 Å) and 4 Pt at 2.71 Å [cuboctahedron]", "Rh1": "4 Cr at 2.70 Å, 4 Rh at 2.71 Å and 4 Pt at 2.71 Å [cuboctahedron]", "Rh2": "4 Pt at 2.70 Å, 4 Cr at 2.71 Å and 4 Rh at 2.71 Å [cuboctahedron]", "Pt": "8 Rh (4 at 2.70 and 4 at 2.71 Å) and 4 Cr at 2.71 Å [cuboctahedron]"}, "shortest_distances_of_other_pairs_Å": {"Cr–Cr": 3.81, "Pt–Pt": 3.81}, "lowest_mixture_of_other_formulas": [{"formula": "CrPt", "space_group": "P4/mmm", "share_of_atoms": 0.5, "formation_energy_eV_per_atom": -0.477, "structure_is_from": "the Materials Project"}, {"formula": "Rh", "share_of_atoms": 0.5}], "energy_above_that_mixture_meV_per_atom": 44}, "structure": {"cell": {"a": 3.814, "c": 7.7}, "sites": [["Cr", "2a", 0, 0, 0], ["Rh", "2b", 0, 0, 0.5], ["Rh", "2c", 0, 0.5, 0.25], ["Pt", "2d", 0, 0.5, 0.75]], "relaxed_in": "r²SCAN", "before_relaxation": {"source": "a calculated one from the Alexandria database", "space_group": "I-4m2", "cell": {"a": 3.831, "c": 7.689}, "sites": [["Cr", "2a", 0, 0, 0], ["Rh", "2b", 0, 0, 0.5], ["Rh", "2c", 0, 0.5, 0.25], ["Pt", "2d", 0, 0.5, 0.75]]}}, "notes_on_the_results": {"notes": ["Another structure of this formula, one from Alexandria in space group P4/mmm, lies 42 meV per atom below the crystal. That structure has a formation energy of −0.237 eV per atom and 13.9 Å³ per atom, and is listed with 4 atoms in its primitive cell. On its own mesh of k-points, that structure's gap is zero in r²SCAN."]}, "run_times": {"relaxation_and_ground_state": ["The learned potential PET-OMat, first guess at the structure, which DFT may not use (4 atoms): 8 s on 4 vCPUs (AMD EPYC).", "r²SCAN single point, 2 runs (4 atoms, spin-polarised): 24 s (147 k-points) and 53 s (800 k-points, light settings) on 4 vCPUs (Intel Xeon).", "r²SCAN relaxation (4 atoms, 800 k-points, spin-polarised, 5 steps): 35 s on 4 vCPUs (Intel Xeon).", "r²SCAN relaxation, 3 runs (spin-polarised): from 10 s (8 atoms, 810 k-points, 3 steps) to 46 s (4 atoms, 3,456 k-points, 5 steps) on 16 vCPUs, summing to 79 s.", "r²SCAN single point, 8 runs: from 11 s (4 atoms, 800 k-points, light settings) to 79 s (8 atoms, 810 k-points, spin-polarised) on 4 vCPUs (Intel Xeon), summing to 3.9 min.", "r²SCAN single point, 2 runs (spin-polarised, light settings): 8 s (8 atoms, 500 k-points) and 37 s (16 atoms, 256 k-points) on 16 vCPUs.", "r²SCAN single point with band energies (8 atoms, 810 k-points, bands at 175 k-points, spin-polarised): 12 s on 16 vCPUs (AMD EPYC).", "r²SCAN single point with density of states (8 atoms, 216 k-points, 1,728-point k-mesh for the density of states, spin-polarised): 33 s on 16 vCPUs (Intel Xeon).", "r²SCAN+SOC single point with density of states (8 atoms, 216 k-points, 1,728-point k-mesh for the density of states): 62 s on 16 vCPUs (Intel Xeon).", "Together these used 85 vCPU-minutes."]}}